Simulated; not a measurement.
{"formula": "SnGe2Se3", "space_group": "P3m1", "property": "electric field gradients and quadrupole couplings", "method": {"name": "r²SCAN+rVV10", "program": "dft", "known_error": "In our tests on 74 crystals, 83 quadrupole couplings of various elements lay typically 10% from the measured ones, and within 25% four times in five, though small ones can be far off."}, "notes": ["The gradients are for atoms at rest. Vzz is the tensor's principal value of largest size. A coupling is the size of eQVzz/h, for the isotope's tabulated quadrupole moment Q (Stone, IAEA, INDC(NDS)-0833, 2021). A site's number counts its element's sites in the structure's order.", "Spin–orbit coupling is left out, which can move the gradients at and beside Sn. In our tests it moved some heavy elements' by next to nothing, and Bi's in Bi₂Se₃ by over half."], "caution": "The crystal's structure or ground state is in some doubt; see the notes after the results.", "structure": {"cell": {"a": 4.005, "c": 10.487}, "sites": [["Sn", "1a", 0, 0, 0], ["Ge", "1b", "1/3", "2/3", 0.3425], ["Ge", "1c", "2/3", "1/3", 0.659], ["Se", "1a", 0, 0, 0.5326], ["Se", "1b", "1/3", "2/3", 0.8497], ["Se", "1c", "2/3", "1/3", 0.2155]], "relaxed_in": "r²SCAN+rVV10", "starting_structure": "a calculated one from the Open Quantum Materials Database"}, "values": {"sites": {"Sn": {"Vzz_1e21_V_per_m2": -4.34, "asymmetry": 0.0}, "Ge1": {"Vzz_1e21_V_per_m2": -1.39, "asymmetry": 0.0, "Vzz_axis": "along c", "isotope": "73Ge", "quadrupole_coupling_size_MHz": 6.59, "highest_NQR_line_MHz": 1.1}, "Ge2": {"Vzz_1e21_V_per_m2": -1.46, "asymmetry": 0.0, "Vzz_axis": "along c", "isotope": "73Ge", "quadrupole_coupling_size_MHz": 6.92, "highest_NQR_line_MHz": 1.15}, "Se1": {"Vzz_1e21_V_per_m2": -5.08, "asymmetry": 0.0}, "Se2": {"Vzz_1e21_V_per_m2": 1.46, "asymmetry": 0.0}, "Se3": {"Vzz_1e21_V_per_m2": -3.86, "asymmetry": 0.0}}}, "ground_state": {"method": "r²SCAN+rVV10", "program": "dft", "energy_above_hull_meV_per_atom": 63, "magnetic_order": "none"}, "notes_on_the_results": {"notes": ["By Löwdin's projections, Ge1's p orbital along the axis of Vzz holds 0.69 electrons, and the two across it 0.64 each on average; Ge2's p orbital along the axis of Vzz holds 0.69 electrons, and the two across it 0.64 each on average. These counts move charge from anions to cations, so they compare only between sites with like neighbours, and to about 0.03 electron. In our tests an imbalance of under 0.2 electron followed the gradient poorly.", "The remaining notes are on the crystal's structure and ground state.", "In r²SCAN+rVV10, a gap as narrow as this crystal's is often half the real one, or less."]}, "run_times": {"this_property": ["r²SCAN+rVV10 single point with electric field gradients (6 atoms, 243 k-points): 14 s on 4 vCPUs (AMD EPYC).", "r²SCAN+rVV10 single point (6 atoms, 243 k-points): 15 s on 4 vCPUs (AMD EPYC).", "Together these used 1.9 vCPU-minutes."]}}